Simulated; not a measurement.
{"formula": "Y5Cu2Au3Al15", "space_group": "I4mm", "property": "Mössbauer parameters", "of": {"nucleus": "197Au"}, "method": {"name": "r²SCAN", "program": "dft", "known_error": "Those of linear gold(I) were 11 to 38% too small, and those of square-planar gold(III) up to 1.9 mm/s off, most of all where the measured one is near zero."}, "notes": ["Spin–orbit coupling is left out, which can move the gradients at and beside Au. In our tests it moved some heavy elements' by next to nothing, and Bi's in Bi₂Se₃ by over half.", "The line was fitted to shifts from −1.47 to +2.45 mm/s, so one outside that range may be further off."], "structure": {"cell": {"a": 4.159, "c": 54.619}, "sites": [["Y", "2a", 0, 0, 0], ["Y", "2a", 0, 0, 0.1931], ["Y", "2a", 0, 0, 0.3971], ["Y", "2a", 0, 0, 0.597], ["Y", "2a", 0, 0, 0.7948], ["Cu", "2a", 0, 0, 0.0717], ["Cu", "2a", 0, 0, 0.6685], ["Au", "2a", 0, 0, 0.269], ["Au", "2a", 0, 0, 0.4733], ["Au", "2a", 0, 0, 0.8712], ["Al", "2a", 0, 0, 0.1144], ["Al", "2a", 0, 0, 0.3139], ["Al", "2a", 0, 0, 0.5181], ["Al", "2a", 0, 0, 0.7113], ["Al", "2a", 0, 0, 0.9161], ["Al", "4b", 0, 0.5, 0.0487], ["Al", "4b", 0, 0.5, 0.1454], ["Al", "4b", 0, 0.5, 0.242], ["Al", "4b", 0, 0.5, 0.3442], ["Al", "4b", 0, 0.5, 0.4465]], "relaxed_in": "r²SCAN", "starting_structure": "a guess, made by putting other elements into another crystal's structure, and relaxing or resizing it with learned potentials"}, "values": {"sites": {"Au1": {"isomer_shift_mm_per_s": null, "quadrupole_splitting_mm_per_s": -0.4, "Vzz_1e21_V_per_m2": -3.8, "asymmetry": 0, "Vzz_axis": "along c (towards a neighbouring Al)"}, "Au2": {"isomer_shift_mm_per_s": null, "quadrupole_splitting_mm_per_s": -0.33, "Vzz_1e21_V_per_m2": -3.08, "asymmetry": 0, "Vzz_axis": "along c (towards a neighbouring Al)"}, "Au3": {"isomer_shift_mm_per_s": null, "quadrupole_splitting_mm_per_s": -0.5, "Vzz_1e21_V_per_m2": -4.75, "asymmetry": 0, "Vzz_axis": "along c (towards a neighbouring Al)"}}}, "ground_state": {"method": "r²SCAN", "program": "dft", "energy_above_hull_meV_per_atom": 1, "magnetic_order": "none"}, "notes_on_the_results": {"notes": ["The parameters are for atoms at rest. Velocities are for the γ ray of 77.3 keV. The splitting has the sign of eQVzz, for the ground level's tabulated quadrupole moment Q of +547 mb (Stone, IAEA, INDC(NDS)-0833, 2021). A site's number counts its element's sites in the structure's order.", "At Au1 the isomer shift comes out as +5.23 mm/s.", "At Au2 the isomer shift comes out as +5.24 mm/s.", "At Au3 the isomer shift comes out as +5.22 mm/s.", "By Löwdin's projections in the DFT code, Au1's d orbitals hold 9.53 electrons, and dxy + dx²−y² − (dxz + dyz)/2 − dz² is +0.02, with z along the axis of Vzz; Au2's d orbitals hold 9.54 electrons, and dxy + dx²−y² − (dxz + dyz)/2 − dz² is +0.02, with z along the axis of Vzz; Au3's d orbitals hold 9.53 electrons, and dxy + dx²−y² − (dxz + dyz)/2 − dz² is +0.02, with z along the axis of Vzz. These counts move charge from anions to cations, so they compare only between sites with like neighbours, and to about 0.03 electron. A positive imbalance makes Vzz more positive, but uneven p orbitals, which aren't counted, often outweigh it.", "The isomer shift is against a source in Pt, from the density at the nucleus by a straight line that is fitted to the measured shifts of 12 sites. It misses those by nearly a fifth of their range, so the shift isn't given as a value."]}, "run_times": {"this_property": ["r²SCAN single point with electric field gradients (25 atoms, 225 k-points): 94 s on 4 vCPUs (Intel Xeon).", "r²SCAN single point with electric field gradients on a coarser k-mesh as a check (25 atoms, 121 k-points): 55 s on 4 vCPUs (Intel Xeon).", "r²SCAN single point (25 atoms, 225 k-points): 29 s on 16 vCPUs (AMD EPYC).", "Together these used 18 vCPU-minutes."]}}